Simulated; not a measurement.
{"property": "core-level binding energies and their shifts (XPS)", "surface": "GaAs(100)-(2×2), ending in As–S pairs", "species": "The face's own top atoms, with nothing added.", "structure_from": "r²SCAN+rVV10 in our DFT code relaxed it.", "slab": "The slab was cut from the bulk crystal, with 9 atomic layers and a back of As dimers with one H each, which fills its bands. The lowest 4 layers and their H are held. Here its cell has 36 As, 32 Ga, 4 S and 4 H in all, on 1.28 nm².", "definition": "A binding energy is the energy that takes one electron out of that atom's core shell, with the other electrons relaxed and the nuclei held, as in the main line of an X-ray photoelectron spectrum (XPS). It counts from the clean face's vacuum level, with the substrate's own lines held where they are on the clean face, as spectra are aligned in practice. A measured spectrum counts from the sample's Fermi level, and so lies several eV lower, so it's the distances between the lines here, the substrate's included, that compare with one. A shift is this line less the other, so that a positive one is a higher binding energy. Its initial-state part is the change in the depth of the shell's Kohn–Sham level without a hole, and its final-state part is the rest, which is negative where the hole is better screened. Satellites, multiplets and vibrations are left out.", "method": "Plane-wave PAW DFT in VASP 6.6.1, in r²SCAN, HSE06 and PBEsol, all on that one structure, with a cutoff of 450 eV, real-space projectors, Gaussian smearing of 0.05 eV, a shifted 2×2 mesh, and the Coulomb kernel cut off across the vacuum. The PAW files are As_GW, Ga_d, S_GW and H. Each energy is the difference of two self-consistent total energies, with and without the hole (ΔSCF). The hole is spherical and has no spin, and the rest of the core is frozen. The runs have no spin. The electron leaves the slab. Our own classical correction turns the thin slab, with a hole in every cell, into a thick solid with one hole. It treats the hole as a charge in a layered dielectric (after Komsa and Pasquarello, Phys. Rev. Lett. 110, 095505, 2013), whose permittivity is the slab's own answer to a field in r²SCAN. With a hole the bands' fillings are held, with few or no empty bands, so VASP's warnings of too few bands and of their order are expected. The energy is minimised until a step gains under 3 meV, or for at most 16 steps (twice, if those still gain over 30), in PBEsol from the ground state's orbitals, and then in each other functional from the last one's. That aims at the state which grows out of the ground state, though where the hole pulls an empty level down, electrons can drift into it. HSE06 took one point of that mesh, plus r²SCAN's change from there to the whole mesh. Charges are Bader's, from critic2, and count the hole's own. They're only a rough guide to a shift, since a hole makes its atom's basin swell, and the border between two atoms of one element moves easily. A bond here is a distance within about 0.4 Å of the sum of two covalent radii.", "scale": "The calculation gives only differences, so each functional is made to match one measured line of each element, which no shift depends on: S 2p3/2 at 170.2 eV in H2S gas (as given by Jolly, 1980); As 3d5/2 at 41.7 eV from the Fermi level in arsenic (as given by the X-Ray Data Booklet), with HSE06 made to match r²SCAN on AsH3 gas instead; Ga 2p3/2 at 1116.4 eV from the Fermi level in gallium (as given by the X-Ray Data Booklet), with HSE06 made to match r²SCAN on GaMe3 gas instead. ", "known_errors": "Our lab check was on bare and ended faces of Si, Ge, diamond and SiC, small organic molecules on Si and Ge, and bare III–V faces. r²SCAN missed 31 measured shifts between two lines of one element in one sample by 0.12 eV on average, or 25% of their mean size (HSE06 by 0.12 eV and PBEsol by 0.14 eV), and by 0.6 at most, and had the right sign in 24 of the 25 of 0.2 eV or more. It missed 6 distances between lines of unlike elements by 0.17 eV on average, or 0.06% (HSE06 by 0.16 eV and PBEsol by 0.24 eV), and by 0.3 at most. In a change of those from one species or surface to another it missed by 0.23 eV, or 25% of the changes' mean size. That met our own marks. It had no case like this one, with such a species on this sort of substrate, so these values' errors may be larger. The scale of As and Ga is set in a metallic crystal, and carries over to other materials less well. On such scales r²SCAN's binding energies of gases were off from measurements by -0.1 to +0.1 eV for Sn, -1.2 to -0.3 eV for Ti, -1.1 to -0.3 eV for Cr, +0.3 to +0.4 eV for Fe and +0.2 to +0.9 eV for Co (at most 0.3%), and no other element was tested. A distance between such a line and another element's has that error too, and shifts between like compounds should be surer. On the molecules by which we chose the PAW files, r²SCAN's shifts differed on average from those of all-electron PySCF, whose whole core relaxes, by 0.29 eV for S (6%; 6 molecules; 0.05 eV in the final-state part alone), 0.07 eV for As (3%; 3 molecules; 0.03 eV in the final-state part alone) and 0.04 eV for Ga (2%; 4 molecules; 0.29 eV in the final-state part alone). In tests on a few insulators and semiconductors, a line moved by 0.03 eV on average and 0.16 at most with the holes twice as far apart, at the same coverage (21 holes, in PBEsol); by 0.03 eV on average and 0.10 at most with a thicker slab (9 holes, in PBEsol); by 0.01 eV on average and 0.08 at most with a finer k-mesh (15 holes, in PBEsol); by 0.03 eV on average and 0.13 at most with a cutoff of 600 eV and exact projectors (9 holes, in r²SCAN). Between our thin slabs of one compound, the distance of the substrate's own lines from each other varies by up to about 0.4 eV (0.7 in SrTiO₃). A line also depends on its structure: bonds 0.02 Å shorter moved one molecule's Hf 4f by 0.22 eV.", "substrate": {"about": "Its own lines are of a hole on one atom near the clean slab's middle, which is only 6 Å under its outermost atoms, moved by their initial-state shifts to the mean of that element's atoms there.", "binding_energy_eV": {"Ga 2p3/2": {"r²SCAN": 1122.07, "HSE06": 1122.08, "PBEsol": 1121.87}, "As 3d5/2": {"r²SCAN": 46.07, "HSE06": 46.12, "PBEsol": 46.09}}, "standard_deviation_of_those_atoms'_levels_in_r²SCAN_eV": {"Ga": 0.09, "As": 0.0}, "electronic_permittivity_in_the_slab's_middle_in_r²SCAN": 11.8}, "lines": [{"line": "S 2p3/2", "atom": "S1", "which_is": "S bonded to As and 2 Ga", "atoms_like_it_with_itself": 4, "bond_lengths_ang": {"As": [2.36], "Ga": [2.44, 2.44]}, "height_over_the_clean_face's_outermost_heavy_atom_ang": -0.4, "binding_energy_eV": {"r²SCAN": 167.04, "HSE06": 167.03, "PBEsol": 167.04}, "in_r²SCAN": {"bader_charge_without_and_with_the_hole_e": [-0.76, -0.52], "correction_for_the_hole's_images_already_included_eV": 2.6}}, {"line": "As 3d5/2", "atom": "As2", "which_is": "As bonded to S and 2 Ga", "atoms_like_it_with_itself": 4, "bond_lengths_ang": {"S": [2.36], "Ga": [2.52, 2.52]}, "height_over_the_clean_face's_outermost_heavy_atom_ang": 0.0, "binding_energy_eV": {"r²SCAN": 46.45, "HSE06": 46.53, "PBEsol": 46.41}, "shifts": [{"from": "the substrate's own line", "eV": {"r²SCAN": 0.38, "HSE06": 0.42, "PBEsol": 0.32}, "initial-state_part_in_r²SCAN_eV": 0.27, "final-state_part_in_r²SCAN_eV": 0.11}], "in_r²SCAN": {"bader_charge_without_and_with_the_hole_e": [-0.1, -0.21], "correction_for_the_hole's_images_already_included_eV": 2.56}}, {"line": "Ga 2p3/2", "atom": "Ga3", "which_is": "Ga bonded to 3 As and S", "atoms_like_it_with_itself": 8, "bond_lengths_ang": {"As": [2.41, 2.52, 2.52], "S": [2.44]}, "height_over_the_clean_face's_outermost_heavy_atom_ang": -1.5, "binding_energy_eV": {"r²SCAN": 1122.25, "HSE06": 1122.31, "PBEsol": 1122.02}, "shifts": [{"from": "the substrate's own line", "eV": {"r²SCAN": 0.18, "HSE06": 0.23, "PBEsol": 0.15}, "initial-state_part_in_r²SCAN_eV": -0.01, "final-state_part_in_r²SCAN_eV": 0.19}], "in_r²SCAN": {"bader_charge_without_and_with_the_hole_e": [0.77, 0.7], "correction_for_the_hole's_images_already_included_eV": 2.55}}], "agreement_of_the_functionals": {"shifts_whose_sign_they_agree_on": 2, "shifts_whose_sign_they_disagree_on": 0, "their_mean_span": "0.08 eV, or 30% of the shifts' mean size"}, "structure": {"about": "In Å, with z along the outward normal. The atoms with lines are numbered, and the slab's nearest atoms follow.", "cell_ang": [[11.295, 0.0, 0.0], [0.0, 11.295, 0.0], [0.0, 0.0, 23.0]], "atoms": ["S1 0.00 0.00 0.00", "As2 2.75 2.92 0.36", "Ga3 -3.45 0.76 -1.17", "As -1.65 1.65 0.36", "S 1.10 4.56 0.00", "As -2.27 -0.54 -2.83", "Ga 1.85 1.10 -1.15", "Ga -1.10 -1.84 -1.17", "S -4.55 -1.08 0.00", "As -5.10 2.28 -2.31", "Ga 4.55 3.81 -1.17"]}, "run_times": ["the ground state of a slab in VASP, in PBEsol and then r²SCAN, with its answer to a field (76 atoms): 820 s on 16 vCPUs (AMD EPYC).", "the ground state of a slab in VASP, in PBEsol and then r²SCAN and then HSE06 (76 atoms): 1,829 s on 16 vCPUs (AMD EPYC).", "a core hole of a slab in VASP, in PBEsol and then r²SCAN, 5 runs (76 atoms): 350 to 631 s each on 16 vCPUs (AMD EPYC).", "a core hole of a slab in VASP, in PBEsol and then r²SCAN and then HSE06, 5 runs (76 atoms): 1,108 to 2,055 s each on 16 vCPUs (AMD EPYC)."]}